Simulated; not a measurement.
{"formula": "K2CO3", "space_group": "C2/c", "property": "point defect", "of": {"defect": "interstitial K"}, "method": {"name": "DD-RSH-CAM supercell at one k-point, with the atoms held where r²SCAN left them after a search in PBEsol, and corrected for its size", "program": "VASP 6.6.1, with our DFT code for the band gap and the permittivities, and pydefect 0.10.1 for the correction"}, "notes": ["Charges from +1 to −1 were calculated, in a supercell of 60 atoms whose images lie 9.5 Å apart. There, at one mean-value k-point, away from Γ, VASP relaxed seven defect structures with PBEsol, and then, with r²SCAN, the best at each charge that the defect held. A relaxation stops, often at its first step in the second functional, once it is predicted to gain under 4 meV more in the first or 8 meV in the second, and that gain is counted. One that runs out of steps may have up to 50 meV left. The size correction (after Kumagai and Oba) uses a static permittivity of 5.9 to 7.9 by axis.", "Only its likeliest places were calculated, so a lower one may have been missed. Only the nearest neighbours are listed, so longer bonds may be left out.", "In our tests on nine oxides of Zn, Cd or main-group metals, DD-RSH-CAM's gap was always wider than the measured one, by 0.7 eV on average. So this gap may be too wide, and levels may lie nearer one edge or both than is given.", "The remaining notes are on the crystal's structure and ground state.", "The gap in r²SCAN is typically 20 to 30% too narrow, by our tests."], "caution": "Some of these results are doubtful; see the notes after them.", "structure": {"cell": {"a": 5.592, "b": 10.033, "c": 6.752, "beta": 100.83}, "sites": [["K", "4a", 0, 0, 0], ["K", "4e", 0, 0.3344, 0.25], ["C", "4e", 0, 0.6681, 0.25], ["O", "4e", 0, 0.7969, 0.25], ["O", "8f", 0.1719, 0.3959, 0.6872]], "relaxed_in": "r²SCAN", "starting_structure": "a calculated one from the Materials Project"}, "values": {"host_band_gap_eV": 8.99, "stable_charges": [1, 0], "further_charges_may_be_stable": true, "transition_levels": [{"charges": "+1/0", "above_valence_band_eV": 7.57, "below_conduction_band_eV": 1.42}]}, "ground_state": {"method": "r²SCAN", "program": "our DFT code", "energy_above_hull_meV_per_atom": 0, "magnetic_order": "none"}, "notes_on_the_results": {"notes": ["VASP then ran DD-RSH-CAM on three of the defect's structures and on the perfect cell, with the atoms held. Those are the states that were stable in r²SCAN or might become so, and the hybrid hasn't tested any other charge. The valence-band top is the perfect cell's highest level, moved by r²SCAN's step from its k-point to the true top, and the gap of 9.0 eV is DD-RSH-CAM's by our DFT code. DD-RSH-CAM's share of exact exchange falls from 100% at short range to 44% at long range, which is the inverse of the crystal's electronic permittivity, and is half way between at 0.3 Å.", "The study in r²SCAN has these doubts. A charge more negative than 0 would be unusual for this defect, and isn't counted. Whether a charge more negative than 0 is stable isn't known, since that turns on an energy that this method can't give. The hybrid ran only on its structures, so a level beside a charge of −1 isn't settled here either.", "As the Fermi level rises through the gap, the defect's charge seems to go from +1 to 0, then −1. (+1/0) lies 7.57 eV above the valence-band top and 1.42 eV below the conduction-band bottom. (0/−1) isn't settled, and came out 8.33 eV above the valence-band top and 0.66 eV below the conduction-band bottom.", "Counting from the valence-band top, the study from r²SCAN's energies, in HSE06's gap of 5.8 eV, has (+1/0) at 4.83 eV; (0/−1) at 5.52 eV. That puts (+1/0) 0.96 eV and (0/−1) 0.27 eV below HSE06's conduction-band bottom. Not all of that study's levels are settled.", "At a charge of +1, it has 2 C at 2.51 to 2.74 Å, 7 O at 2.64 to 2.88 Å and 3 K at 2.77 to 3.19 Å, and one K atom has moved 1.3 Å away from it. At a charge of 0, with one unpaired electron and 49% of the atoms' spin on one C, it has 2 C at 2.56 to 2.89 Å, 5 O at 2.60 to 2.70 Å and 3 K at 2.93 to 3.30 Å, and one K atom has moved 1.0 Å away from it. At a charge of −1, it has 5 O at 2.49 to 2.74 Å, 2 C at 2.63 to 2.98 Å and 2 K at 2.92 Å, and one K atom has moved 1.0 Å away from it.", "At a charge of −1, DD-RSH-CAM leaves a force of 0.9 eV/Å, net of any in the perfect cell, on an atom, so that state might gain up to some tenths of an eV by relaxing.", "At a charge of +1 and −1 at least one starting structure didn't settle, or rearranged the whole cell, and is left out. At a charge of −1 the defect has more electrons than its kind usually holds. The extra electrons may be trapped on the host's atoms beside it, and no run shows whether they would be lower if trapped far away.", "Another form of this crystal is 2 meV per atom lower, so this one may be unstable to a distortion that this supercell can't hold."], "on_the_method": {"known_error": "This sort of defect wasn't checked systematically, but donors' levels deeper than 0.1 eV were 0.4 eV from measured ones on average, and anion vacancies' 0.2 eV."}}, "run_times": {"this_property": ["Our DFT code, r²SCAN DFPT permittivity and Born charges with their ground state (12 atoms, 48 k-points, further k-points of its own for the field's response): 10 s on 16 vCPUs (AMD EPYC).", "Our DFT code, RPA@r²SCAN dielectric matrix at one q-point with its ground state (12 atoms, 3 k-points, 776 empty bands, 150 eV screening cutoff): 8 s on 16 vCPUs (AMD EPYC).", "Our DFT code, DD-RSH-CAM single point (12 atoms, 30 k-points): 24 s on 16 vCPUs (AMD EPYC).", "Our DFT code, DD-RSH-CAM's screened stand-in single point with band energies (12 atoms, 30 k-points, bands at 1 k-point): 22 s on 16 vCPUs (AMD EPYC).", "Our DFT code, r²SCAN single point (12 atoms, 48 k-points): 5 s on 4 vCPUs (AMD EPYC).", "Our DFT code, HSE06 single point with band energies (12 atoms, 30 k-points, bands at 1 k-point): 27 s on 16 vCPUs (AMD EPYC).", "Our DFT code, r²SCAN single point with band energies (12 atoms, 108 k-points, bands at 4 k-points): 6 s on 4 vCPUs (AMD EPYC).", "Our DFT code, r²SCAN DFPT Γ-point phonons, permittivity and Born charges with their ground state (12 atoms, 48 k-points, further k-points of its own for the field's response): 20 s on 16 vCPUs (AMD EPYC).", "pydefect, finite-size charge corrections, 9 runs: 2 to 3 s each on 4 vCPUs (AMD EPYC), summing to 21 s.", "Its runs, timed or not, include those on the perfect crystal, and the semilocal search for the defect's structures."]}}